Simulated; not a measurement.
{"formula": "SrBiRhO6", "space_group": "P-31c", "property": "electronic permittivity and Born charges", "method": {"name": "HSE06 perturbation theory, with the ions held, on the structure from r²SCAN, in its magnetic order and averaged over that order's domains", "program": "dft", "known_error": "In our tests of HSE06 on 15 magnetic insulators, beside four in which it gave no value or didn't finish, the electronic permittivity was typically 6% from the measured one, and no crystal's mean error was much over 10%, except in two compounds of Eu, whose values were 20 and 51% too high, but no tested crystal had a moment on a 4d or 5d metal."}, "notes": ["HSE06, or a U, can also open a gap in a crystal that is really a metal, and an insulator's response then doesn't apply to it.", "The indices and the reflectance, at normal incidence, hold well below the gap and above the vibrations, and the polarisability is by Clausius and Mossotti's relation. A single permittivity is a mean over directions, and the single index and the reflectance follow from the mean electronic permittivity. The principal indices are listed lowest first, and the birefringence is their spread.", "Tensors have x along a and y in the plane of a and b, and a Born tensor is that of the atom at its site's listed position, with a row for each direction of the field.", "The structure's stability wasn't tested in HSE06.", "The remaining notes are on the crystal's structure and ground state.", "Without a U, r²SCAN can turn an insulating oxide or halide with moments into a metal.", "The magnetic orders were compared without spin–orbit coupling, which is strong on Rh, and can change which is lowest.", "r²SCAN can give a metal moments that are too large, or that the real one lacks, and can choose the wrong order."], "caution": "Some of these results are doubtful; see the notes after them.", "values": {"electronic_permittivity": 6.97, "refractive_index": 2.64, "principal_refractive_indices": [1.883, 2.946, 2.946], "birefringence": 1.063, "reflectance_below_the_gap": 0.203, "electronic_polarisability_Å3_per_formula_unit": 21.3, "electronic_permittivity_tensor": [[8.68, 0, 0], [0, 8.68, 0], [0, 0, 3.55]], "born_charges_e": [{"site": "Sr", "mean": 3.4, "tensor": [[3.25, -0.5, 0], [0.5, 3.25, 0], [0, 0, 3.68]]}, {"site": "Bi", "mean": 4.05, "tensor": [[5.42, 0, 0], [0, 5.42, 0], [0, 0, 1.32]]}, {"site": "Rh", "mean": 9.03, "tensor": [[12.12, 0, 0], [0, 12.12, 0], [0, 0, 2.85]]}, {"site": "O", "mean": -2.75, "tensor": [[-2.2, -1.19, 0.36], [-3.55, -4.73, -1.26], [-0.12, -0.74, -1.31]]}]}, "structure": {"cell": {"a": 5.396, "c": 10.642}, "sites": [["Sr", "2b", 0, 0, 0], ["Bi", "2c", "1/3", "2/3", 0.25], ["Rh", "2d", "2/3", "1/3", 0.25], ["O", "12i", 0.0254, 0.3832, 0.6458]], "relaxed_in": "r²SCAN", "starting_structure": "a calculated one from the Alexandria database"}, "ground_state": {"method": "r²SCAN", "program": "dft", "energy_above_hull_meV_per_atom": 79, "magnetic_order": "antiferromagnetic", "kind_of_order_is_decided_in_this_method": false}, "notes_on_the_results": {"notes": ["The crystal has no gap in r²SCAN, and a separate run found one of 0.94 eV in HSE06. Spin–orbit coupling, which is left out, may narrow or close this gap. In our tests on 266 insulators with bismuth, it took 0.45 eV off the gap in the median, and up to 1.7.", "Where the gap without exact exchange is narrow or closed, as it is here, HSE06's electronic permittivity can be far off. In our test on PbS, as HSE06 relaxed it, it was 24% too low.", "The remaining notes are on the crystal's structure and ground state.", "The magnetic order is undecided, since the lowest states are too close to rank with confidence.", "A distortion to a lower symmetry strains the crystal by up to 0.2%, which is averaged out in the structure that is given."]}, "run_times": {"this_property": ["HSE06 single point (18 atoms, 32 k-points, spin-polarised): 3.4 min on 16 vCPUs (AMD EPYC).", "HSE06 DFPT permittivity and Born charges with their ground state (18 atoms, 32 k-points, spin-polarised): 88 min on 16 vCPUs (Intel Xeon).", "Together these used 24 vCPU-hours."]}}